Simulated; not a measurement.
{"formula": "CsZnAmTe3", "space_group": "Cmcm", "property": "Bader charges", "method": {"name": "r²SCAN+rVV10, with Bader's analysis of the density", "program": "our DFT code", "known_error": "In our tests on over 100 crystals, our DFT code's and VASP's mean charges of an element differed by 0.01 e in the median, and by about 0.3 e at most, in perchlorates, where our DFT code's match a calculation with all the electrons."}, "notes": ["A Bader charge is not an oxidation state: in a salt it's usually smaller, and in an alloy it also counts how the atoms share the space.", "Our own script averages the atoms' charges, and gives any maximum of the density on a bond between two like atoms of a non-metal or metalloid to those atoms.", "Electrons between the atoms, as in an electride, count as an atom's unless the density has a maximum there.", "The values leave out spin–orbit coupling.", "The remaining notes are on the crystal's structure and ground state.", "Nearly all the compounds of Am from which the hull is built are copies of like elements' compounds, so a missing competing phase is likelier than usual.", "A partly filled 5f shell has several states in r²SCAN, and a calculation can end in one that is up to 0.1 eV per atom above the lowest, with another gap and another ranking of the magnetic orders. In our tests, r²SCAN's volumes for metals with moments on americium ran from 4 to 15% too large. In our tests against measurement, r²SCAN bound trivalent americium too weakly, by about 0.8 eV for each Am atom, and tetravalent by 0.4. So it can make americium divalent where it really isn't.", "The ground state's moments on americium are the spins alone, without the orbital moments that spin–orbit coupling brings. In trivalent americium, the usual kind, the orbital moment cancels the spin, so americium may really have no moment.", "DFT can miss strong correlation in the 5f bands of americium, so the real states at the Fermi level may be quite different.", "r²SCAN+rVV10 can give a metal moments that are too large, or that the real one lacks, and can choose the wrong order."], "caution": "The crystal's structure or ground state is in some doubt; see the notes after the results.", "structure": {"cell": {"a": 4.45, "b": 16.568, "c": 11.908}, "sites": [["Cs", "4c", 0, 0.2581, 0.25], ["Zn", "4c", 0, 0.5408, 0.25], ["Am", "4a", 0, 0, 0], ["Te", "4c", 0, 0.9435, 0.25], ["Te", "8f", 0, 0.3749, 0.5617]], "relaxed_in": "r²SCAN+rVV10", "starting_structure": "a guess, made by putting other elements into another crystal's structure, with its cell estimated from like compounds, by learned potentials and a fit to DFT's volumes"}, "values": {"mean_charges_e": {"Cs": 0.78, "Zn": 0.53, "Am": 1.48, "Te": -0.93}, "mean_basin_volumes_Å3": {"Cs": 39.3, "Zn": 16.7, "Am": 22.6, "Te": 47.0}}, "ground_state": {"method": "r²SCAN+rVV10", "program": "our DFT code", "energy_above_hull_meV_per_atom": 2, "magnetic_order": "antiferromagnetic", "kind_of_order_is_decided_in_this_method": false}, "notes_on_the_results": {"notes": ["The remaining notes are on the crystal's structure and ground state.", "The magnetic order is undecided, since the lowest states are too close to rank with confidence.", "Spin–orbit coupling takes the ground state's density of states at the Fermi level from 0.41 to 0.51 per eV per atom."]}, "run_times": {"this_property": ["Our DFT code, r²SCAN+rVV10 single point with Bader charges (24 atoms, 120 k-points, spin-polarised): 66 s on 16 vCPUs (AMD EPYC)."]}}